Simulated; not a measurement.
{"formula": "Ru2SbAs3", "space_group": "Pm", "property": "Mössbauer parameters", "of": {"nucleus": "99Ru"}, "method": {"name": "r²SCAN", "program": "dft", "known_error": "In our tests its isomer shifts missed 11 measured ones by 0.06 mm/s on average, of a range of 1.9."}, "notes": ["The parameters are for atoms at rest. Velocities are for the γ ray of 89.4 keV. The coupling is eQVzz, for the excited level's tabulated quadrupole moment Q of +231 mb (Stone, IAEA, INDC(NDS)-0833, 2021). A site's number counts its element's sites in the structure's order.", "The isomer shift is against Ru metal, from the density at the nucleus by a straight line that is fitted to the measured shifts of 11 sites. Four of those are complex ions, which we calculated in salts of our own choice. We haven't compared this nucleus's calculated couplings with measured ones.", "Spin–orbit coupling is left out, which can move the gradients at and beside Sb. In our tests it moved some heavy elements' by next to nothing, and Bi's in Bi₂Se₃ by over half.", "Where the asymmetry is near 1, the signs and Vzz's axis say little."], "caution": "Some of these results are doubtful; see the notes after them.", "values": {"sites": {"Ru1": {"isomer_shift_mm_per_s": -0.46, "quadrupole_coupling_mm_per_s": 1.31, "Vzz_1e21_V_per_m2": 16.9, "asymmetry": 0.99}, "Ru2": {"isomer_shift_mm_per_s": -0.45, "quadrupole_coupling_mm_per_s": 1.0, "Vzz_1e21_V_per_m2": 12.9, "asymmetry": 0.58, "Vzz_axis": "along b"}}, "mean_isomer_shift_mm_per_s": -0.46}, "structure": {"cell": {"a": 5.574, "b": 3.062, "c": 6.343, "beta": 91.31}, "sites": [["Ru", "1a", 0, 0, 0], ["Ru", "1b", 0.4808, 0.5, 0.5174], ["Sb", "1a", 0.8241, 0, 0.3741], ["As", "1a", 0.1773, 0, 0.6515], ["As", "1b", 0.3205, 0.5, 0.1421], ["As", "1b", 0.6666, 0.5, 0.8766]], "relaxed_in": "r²SCAN", "starting_structure": "a calculated one from the Open Quantum Materials Database"}, "ground_state": {"method": "r²SCAN", "program": "dft", "energy_above_hull_meV_per_atom": 41, "magnetic_order": "none"}, "notes_on_the_results": {"notes": ["At Ru1 the asymmetry is so near 1 that the quadrupole coupling and Vzz have no sign.", "By Löwdin's projections, Ru1's d orbitals hold 7.43 electrons, and dxy + dx²−y² − (dxz + dyz)/2 − dz² is +0.25, with z along the axis of Vzz; Ru2's d orbitals hold 7.46 electrons, and dxy + dx²−y² − (dxz + dyz)/2 − dz² is +0.20, with z along the axis of Vzz. These counts move charge from anions to cations, so they compare only between sites with like neighbours, and to about 0.03 electron. A positive imbalance makes Vzz more positive, but uneven p orbitals, which aren't counted, often outweigh it.", "The remaining notes are on the crystal's structure and ground state.", "In r²SCAN, a gap as narrow as this crystal's is often half the real one, or less."]}, "run_times": {"this_property": ["r²SCAN single point with electric field gradients (6 atoms, 336 k-points): 16 s on 4 vCPUs (AMD EPYC).", "r²SCAN single point (6 atoms, 336 k-points): 29 s on 4 vCPUs (AMD EPYC).", "Together these used 3.0 vCPU-minutes."]}}